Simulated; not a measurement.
{"formula": "Ca3DySb3", "space_group": "Cc", "property": "electric field gradients and quadrupole couplings", "method": {"name": "r²SCAN+rVV10", "program": "our DFT code", "known_error": "In our tests on 74 crystals, 83 quadrupole couplings of various elements lay typically 10% from the measured ones, and within 25% four times in five, though small ones can be far off."}, "notes": ["The gradients are for atoms at rest. Vzz is the tensor's principal value of largest size. A coupling is the size of eQVzz/h, for the isotope's tabulated quadrupole moment Q (Stone, IAEA, INDC(NDS)-0833, 2021). A site's number counts its element's sites in the structure's order.", "Spin–orbit coupling is left out, which can move the gradients at and beside Sb. In our tests it moved some heavy elements' by next to nothing, and Bi's in Bi₂Se₃ by over half.", "Any hyperfine field from the 4f moments of Dy is left out.", "The remaining notes are on the crystal's structure and ground state.", "Dy is calculated as trivalent, with its 4f electrons held in the core, so their moment and levels are left out. Its PAW file is pslibrary's, regenerated with an added f projector that was set by agreement with VASP.", "Without spin–orbit coupling, a narrow gap in r²SCAN+rVV10 of a compound of Sb, Te, Hg or Tl can be too wide as well as too narrow.", "With spin–orbit coupling a gap in r²SCAN+rVV10 is usually too narrow, so it needn't be nearer the real one than the gap without.", "The ground state's values with spin–orbit coupling are our DFT code's without it, plus the changes that VASP finds in r²SCAN, since our DFT code can't add it with our PAW files that hold 4f electrons in the core."], "caution": "Some of these results are doubtful; see the notes after them.", "values": {"sites": {"Ca1": {"Vzz_1e21_V_per_m2": -0.56, "asymmetry": 0.78, "isotope": "43Ca", "quadrupole_coupling_size_MHz": 0.556, "highest_NQR_line_MHz": 0.112}, "Ca2": {"Vzz_1e21_V_per_m2": 0.68, "asymmetry": 0.59, "isotope": "43Ca", "quadrupole_coupling_size_MHz": 0.669, "highest_NQR_line_MHz": 0.138}, "Ca3": {"Vzz_1e21_V_per_m2": -0.66, "asymmetry": 0.9, "isotope": "43Ca", "quadrupole_coupling_size_MHz": 0.649, "highest_NQR_line_MHz": 0.127}, "Dy": {"Vzz_1e21_V_per_m2": null}, "Sb1": {"Vzz_1e21_V_per_m2": 6.87, "asymmetry": 0.42, "Vzz_axis": "at 86° to its shortest bond (to Dy)", "isotope": "121Sb", "quadrupole_coupling_size_MHz": 90.2, "highest_NQR_line_MHz": 26.2}, "Sb2": {"Vzz_1e21_V_per_m2": 5.87, "asymmetry": 0.06, "Vzz_axis": "at 88° to its shortest bond (to Dy)", "isotope": "121Sb", "quadrupole_coupling_size_MHz": 77.1, "highest_NQR_line_MHz": 23.1}, "Sb3": {"Vzz_1e21_V_per_m2": 7.48, "asymmetry": 0.05, "Vzz_axis": "at 82° to its shortest bond (to Ca)", "isotope": "121Sb", "quadrupole_coupling_size_MHz": 98.2, "highest_NQR_line_MHz": 29.4}}}, "structure": {"cell": {"a": 9.366, "b": 13.152, "c": 8.132, "beta": 125.08}, "sites": [["Ca", "4a", 0, 0.0006, 0], ["Ca", "4a", 0.1003, 0.2482, 0.2124], ["Ca", "4a", 0.3142, 0.1791, 0.8474], ["Dy", "4a", 0.0683, 0.4266, 0.8527], ["Sb", "4a", 0.2414, 0.3806, 0.6034], ["Sb", "4a", 0.318, 0.0603, 0.4827], ["Sb", "4a", 0.4272, 0.3102, 0.2231]], "relaxed_in": "r²SCAN+rVV10", "starting_structure": "a guess, made by putting other elements into another crystal's structure, and relaxing or resizing it with learned potentials"}, "ground_state": {"method": "r²SCAN+rVV10", "program": "our DFT code", "energy_above_hull_meV_per_atom": 0, "magnetic_order_without_4f_moments": "none"}, "notes_on_the_results": {"notes": ["In 10²¹ V/m², Vzz comes out as −3.13 (asymmetry 0.49) at Dy. That isn't given as a value, since the 4f electrons are frozen as a round shell, which leaves out their own gradient.", "By Löwdin's projections, Sb1's p orbital along the axis of Vzz holds 1.36 electrons, and the two across it 1.40 each on average; Sb2's p orbital along the axis of Vzz holds 1.38 electrons, and the two across it 1.39 each on average; Sb3's p orbital along the axis of Vzz holds 1.35 electrons, and the two across it 1.41 each on average. These counts move charge from anions to cations, so they compare only between sites with like neighbours, and to about 0.03 electron. In our tests an imbalance of under 0.2 electron followed the gradient poorly.", "Where the asymmetry is near 1, Vzz's sign and axis say little.", "The remaining notes are on the crystal's structure and ground state.", "The ground state's band edges weren't searched for again with spin–orbit coupling, so its gap with that may be too wide."]}, "run_times": {"this_property": ["Our DFT code, r²SCAN+rVV10 single point with electric field gradients (14 atoms, 96 k-points): 25 s on 16 vCPUs (Intel Xeon).", "Our DFT code, r²SCAN+rVV10 single point (14 atoms, 96 k-points): 30 s on 16 vCPUs (Intel Xeon).", "Together these used 15 vCPU-minutes."]}}